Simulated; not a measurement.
{"material": "amorphous SiO₂/largely crystalline HfO₂ with an oxide layer of 75% B and 25% Ag", "family": "dipole layers between amorphous silica and largely crystalline hafnia", "design": {"dopant": "Ag", "codopant": "B", "share": 75}, "added_cations_1e14_per_cm2": {"Ag": 1.81, "B": 5.44}, "method": "Learned potentials made this structure. NEP89 quenched the two films, and PET-MAD relaxed them, and then, with every mass set to 25 u, melted the middle of the stack at 5000 K, held it at 3200 K for 4.5 ps, cooled it to 1400 K in 9 ps and then to 100 K, and relaxed it. r²SCAN at 500 eV (PAW, Γ point, dipole correction) then relaxed it for up to 12 steps, towards 0.12 eV/Å. Atoms tagged 0 stayed where the potentials put them, and those tagged 2 moved as one body. The undoped stacks' and crystalline oxides' values were calculated beforehand in the DFT code, with the same PAW files. A threshold shift is the vacuum step of a blank, which is the same stack with a layer of HfO₂, less this stack's.", "check_against_measurements": "This method missed its check: for six elements, differences between mean shifts were 0.32 V off, where 0.25 was allowed and predicting no change gives 0.44. That supports a large change's direction, and not its size. The other quantities are unchecked. No measured shift was compared for Ag. No measured shift was compared for B.", "limits": "There is no silicon channel, gate metal or fixed charge, and the layer was put at the interface by hand. The potentials have no explicit long-range electrostatics. PET-MAD's energies favour large dipoles more than r²SCAN's do, so it probably exaggerates differences between layers. The slab's free faces can set its gap. The melt's height is fixed by an assumed volume for each oxide, which the added thickness mostly repeats.", "note": "This is one small glass. Its step scatters from glass to glass by 0.6 to 1.2 V, depending on the layer, so only the mean of many is a prediction. A state's shares are as the DFT code divides it among the atoms, and another division would give other shares.", "zero_of_the_shifts": "The blank only adds HfO₂ to HfO₂, which should shift nothing, yet its vacuum step lies 0.26 ± 0.05 V from that of the stack with no layer, for an unknown cause. So the zero of these shifts is unsure by about that much, and those from the blank were mostly more negative than the measured ones.", "threshold_shift_of_all_cells_V": {"mean": -0.613, "standard_error": 0.095, "cells": 127, "mean_from_the_stack_with_no_layer": -0.352}, "r2SCAN": {"vacuum_step_hafnia_less_silica_eV": -1.722, "slab_gap_eV": 2.898, "highest_filled_state_shares": {"Si": 0.0, "O": 0.57, "Hf": 0.01, "B": 0.03, "Ag": 0.39}, "lowest_empty_state_shares": {"Si": 0.0, "O": 0.4, "Hf": 0.6, "B": 0.0, "Ag": 0.0}, "threshold_shift_V": 0.318, "largest_force_left_eV_per_angstrom": 0.096, "dopants": {"Ag": {"effective_coordination_number": 1.99, "oxygen_bond_angstrom": 2.112, "share_of_its_oxygens_on_Si": 0.0, "share_of_its_oxygens_on_Hf": 0.5}, "B": {"effective_coordination_number": 2.76, "oxygen_bond_angstrom": 1.351, "share_of_its_oxygens_on_Si": 0.12, "share_of_its_oxygens_on_Hf": 0.75}}, "Si_O_Si_bridges": 47, "oxygens_on_one_Si": 2, "O_O_bonds": 0}, "structure_from_the_learned_potentials": {"cell_angstrom": [10.5, 10.5, 29.0], "elements": "Si O Si O O Si Si O Si O O O O Si O Si O O O O Si O Si O O Si Si Si O O O O Si O O Si O O O Si O O O Si O Si O O O O O O O Si Si O O O O O O O Si Si Si O Si O O Si O O O Hf O O O Hf Hf O Hf O O O O O O O O O O Hf O O O Hf O O O Hf O O O O O Hf O O O Hf O Hf O Hf Hf O Hf O O O O O Hf Hf O Hf Hf O O O Hf O Hf Hf O O Hf O O O Hf O Hf Hf O O O B O O O B Ag O B B B Ag O O B O", "tags": "000011000110111111111010000111101010110101001101010011001110000000001100122111212212122122211111112122112221221221221211122211112212211221222111111111111111111111", "positions_angstrom": [[4.75, 7.036, 8.833], [2.42, 5.132, 6.087], [0.911, 1.338, 6.352], [9.968, 1.146, 5.583], [8.172, 0.713, 12.153], [7.257, 5.573, 9.488], [4.015, 5.354, 6.465], [6.361, 6.863, 9.043], [9.177, 10.267, 6.016], [10.271, 8.103, 10.084], [5.521, 0.938, 12.054], [8.077, 5.046, 8.186], [1.83, 3.744, 12.661], [4.178, 0.668, 11.164], [6.152, 4.504, 10.049], [0.226, 8.293, 11.649], [2.986, 4.343, 10.422], [9.836, 7.235, 12.477], [4.528, 0.766, 9.581], [2.172, 8.808, 9.456], [1.649, 4.665, 9.578], [4.184, 5.686, 8.074], [2.988, 8.416, 10.802], [8.884, 2.545, 8.298], [4.571, 6.675, 5.677], [6.017, 2.934, 6.44], [1.333, 4.062, 6.681], [6.944, 1.566, 11.57], [1.814, 7.88, 11.814], [6.214, 7.439, 14.025], [3.677, 9.684, 11.484], [9.097, 10.41, 7.656], [0.353, 3.559, 12.002], [2.568, 8.235, 5.696], [3.041, 1.78, 11.45], [8.727, 3.839, 7.325], [10.484, 9.809, 12.112], [7.003, 1.35, 9.955], [7.56, 3.459, 6.235], [8.986, 5.89, 12.224], [10.188, 4.301, 6.687], [7.016, 3.146, 12.001], [1.618, 2.688, 5.846], [0.97, 7.788, 9.049], [1.387, 6.231, 9.267], [9.735, 0.68, 11.698], [4.386, 8.223, 7.773], [10.44, 2.033, 12.196], [6.209, 0.022, 7.692], [9.779, 0.732, 10.073], [0.701, 8.116, 7.514], [10.209, 9.089, 5.496], [0.423, 4.007, 10.427], [3.099, 3.381, 11.729], [6.171, 10.5, 6.062], [0.667, 1.459, 7.952], [8.292, 5.857, 10.75], [4.559, 3.7, 12.288], [4.09, 7.332, 10.292], [5.818, 1.536, 5.601], [7.659, 10.104, 5.486], [1.819, 3.884, 8.202], [4.148, 8.184, 6.15], [5.887, 1.155, 8.802], [1.2, 8.951, 6.21], [4.926, 4.071, 6.047], [9.696, 1.158, 8.542], [5.078, 9.391, 5.561], [9.816, 4.593, 12.658], [5.906, 4.299, 11.643], [1.77, 10.483, 6.222], [5.759, 2.565, 8.011], [4.143, 7.763, 19.417], [4.244, 2.54, 23.09], [0.243, 9.544, 21.501], [3.373, 4.52, 16.229], [0.949, 2.902, 17.637], [5.189, 9.546, 19.447], [6.909, 7.79, 21.987], [2.936, 8.042, 15.857], [4.246, 6.039, 23.089], [3.1, 0.791, 23.511], [8.664, 2.188, 19.144], [5.542, 7.788, 23.459], [5.84, 5.847, 12.182], [0.245, 6.042, 21.501], [5.494, 9.542, 21.503], [8.24, 7.728, 16.294], [0.29, 4.29, 23.456], [8.019, 2.54, 21.698], [8.022, 6.04, 21.696], [7.884, 8.127, 18.17], [6.632, 7.807, 19.834], [1.052, 8.963, 17.596], [6.628, 4.268, 19.827], [2.515, 4.004, 17.913], [8.707, 2.541, 16.849], [1.413, 4.238, 19.88], [8.35, 4.29, 23.509], [0.321, 6.059, 19.421], [5.491, 2.541, 21.503], [3.102, 7.791, 23.51], [9.51, 4.639, 18.948], [1.668, 6.014, 17.922], [0.24, 2.539, 21.498], [9.495, 2.539, 23.086], [3.099, 4.291, 23.514], [5.454, 5.431, 15.592], [5.541, 4.289, 23.459], [9.498, 9.539, 23.089], [3.996, 0.782, 19.909], [9.494, 6.039, 23.086], [0.293, 0.791, 23.458], [5.384, 6.062, 19.26], [1.658, 4.29, 21.985], [2.772, 9.541, 21.699], [2.704, 7.81, 17.914], [5.494, 6.04, 21.502], [8.938, 9.944, 18.447], [6.992, 6.016, 17.869], [9.497, 7.578, 19.25], [8.352, 0.792, 23.514], [4.246, 9.54, 23.088], [6.908, 0.79, 21.988], [6.408, 9.561, 17.844], [0.2, 9.441, 19.308], [7.221, 6.275, 15.504], [8.145, 4.491, 15.89], [2.769, 2.541, 21.7], [2.772, 6.039, 21.699], [5.144, 2.57, 19.449], [5.542, 0.792, 23.46], [1.658, 0.79, 21.984], [7.609, 0.914, 17.853], [7.823, 5.939, 13.402], [8.02, 9.541, 21.705], [1.66, 7.79, 21.985], [1.509, 7.84, 19.851], [8.351, 7.787, 23.513], [0.292, 7.792, 23.457], [6.908, 4.29, 21.985], [6.292, 2.576, 17.817], [7.838, 4.015, 18.103], [0.069, 2.61, 19.353], [4.144, 4.358, 19.233], [4.31, 6.354, 17.439], [3.469, 2.032, 18.09], [3.457, 0.76, 18.614], [7.63, 0.462, 15.83], [6.518, 0.78, 19.783], [9.623, 0.385, 14.474], [4.361, 5.433, 16.356], [5.942, 10.125, 14.802], [0.994, 0.784, 19.732], [8.404, 3.137, 15.65], [8.564, 1.012, 14.921], [3.385, 8.956, 15.096], [0.114, 9.75, 15.864], [8.307, 2.391, 14.546], [3.847, 9.848, 14.365], [6.518, 6.524, 13.125], [3.522, 9.992, 18.082]]}, "structure_after_r2SCAN": {"cell_angstrom": [10.5, 10.5, 29.0], "elements": "Si O Si O O Si Si O Si O O O O Si O Si O O O O Si O Si O O Si Si Si O O O O Si O O Si O O O Si O O O Si O Si O O O O O O O Si Si O O O O O O O Si Si Si O Si O O Si O O O Hf O O O Hf Hf O Hf O O O O O O O O O O Hf O O O Hf O O O Hf O O O O O Hf O O O Hf O Hf O Hf Hf O Hf O O O O O Hf Hf O Hf Hf O O O Hf O Hf Hf O O Hf O O O Hf O Hf Hf O O O B O O O B Ag O B B B Ag O O B O", "tags": "000011000110111111111010000111101010110101001101010011001110000000001100122111212212122122211111112122112221221221221211122211112212211221222111111111111111111111", "positions_angstrom": [[4.75, 7.036, 8.833], [2.42, 5.132, 6.087], [0.911, 1.338, 6.352], [9.968, 1.146, 5.583], [8.167, 0.708, 12.18], [7.262, 5.577, 9.503], [4.015, 5.354, 6.465], [6.361, 6.863, 9.043], [9.177, 10.267, 6.016], [10.272, 8.112, 10.084], [5.51, 0.944, 12.044], [8.077, 5.046, 8.186], [1.826, 3.734, 12.664], [4.172, 0.667, 11.156], [6.155, 4.523, 10.091], [0.222, 8.292, 11.651], [2.98, 4.343, 10.427], [9.856, 7.217, 12.477], [4.525, 0.768, 9.574], [2.176, 8.804, 9.456], [1.647, 4.663, 9.579], [4.184, 5.686, 8.074], [2.991, 8.416, 10.803], [8.884, 2.545, 8.298], [4.571, 6.675, 5.677], [6.017, 2.934, 6.44], [1.333, 4.062, 6.681], [6.94, 1.554, 11.576], [1.81, 7.89, 11.811], [6.173, 7.297, 14.23], [3.681, 9.68, 11.488], [9.097, 10.41, 7.656], [0.35, 3.548, 12.006], [2.568, 8.235, 5.696], [3.03, 1.776, 11.441], [8.727, 3.839, 7.325], [10.448, 9.802, 12.127], [7.003, 1.349, 9.959], [7.56, 3.459, 6.235], [8.979, 5.885, 12.264], [10.188, 4.301, 6.687], [7.029, 3.128, 12.029], [1.618, 2.688, 5.846], [0.97, 7.788, 9.049], [1.379, 6.229, 9.265], [9.72, 0.677, 11.693], [4.386, 8.223, 7.773], [10.434, 2.021, 12.2], [6.209, 0.022, 7.692], [9.764, 0.729, 10.072], [0.701, 8.116, 7.514], [10.209, 9.089, 5.496], [0.423, 4.004, 10.432], [3.094, 3.374, 11.727], [6.171, 10.5, 6.062], [0.667, 1.459, 7.952], [8.278, 5.866, 10.786], [4.557, 3.681, 12.279], [4.087, 7.321, 10.294], [5.818, 1.536, 5.601], [7.659, 10.104, 5.486], [1.819, 3.884, 8.202], [4.148, 8.184, 6.15], [5.887, 1.155, 8.802], [1.2, 8.951, 6.21], [4.926, 4.071, 6.047], [9.696, 1.158, 8.542], [5.078, 9.391, 5.561], [9.802, 4.572, 12.661], [5.92, 4.285, 11.682], [1.77, 10.483, 6.222], [5.759, 2.565, 8.011], [4.174, 7.784, 19.676], [4.236, 2.562, 23.372], [0.235, 9.566, 21.784], [3.404, 4.524, 16.496], [0.994, 2.919, 17.929], [5.228, 9.573, 19.717], [6.902, 7.812, 22.27], [3.058, 8.066, 16.132], [4.238, 6.061, 23.371], [3.092, 0.813, 23.794], [8.696, 2.208, 19.416], [5.535, 7.811, 23.742], [5.885, 5.789, 12.315], [0.238, 6.064, 21.784], [5.486, 9.565, 21.786], [8.186, 7.76, 16.513], [0.283, 4.312, 23.739], [8.012, 2.562, 21.981], [8.014, 6.063, 21.979], [7.903, 8.141, 18.406], [6.658, 7.841, 20.101], [1.12, 9.003, 17.872], [6.652, 4.291, 20.104], [2.554, 4.032, 18.192], [8.746, 2.59, 17.118], [1.441, 4.26, 20.165], [8.342, 4.312, 23.792], [0.354, 6.077, 19.697], [5.483, 2.564, 21.785], [3.094, 7.813, 23.793], [9.54, 4.655, 19.234], [1.702, 6.037, 18.204], [0.232, 2.561, 21.781], [9.487, 2.561, 23.369], [3.091, 4.313, 23.797], [5.542, 5.345, 15.915], [5.533, 4.311, 23.742], [9.49, 9.561, 23.372], [4.019, 0.805, 20.197], [9.487, 6.061, 23.369], [0.286, 0.813, 23.741], [5.425, 6.081, 19.525], [1.651, 4.313, 22.268], [2.764, 9.563, 21.982], [2.755, 7.818, 18.177], [5.486, 6.062, 21.784], [8.977, 9.958, 18.7], [7.041, 6.038, 18.154], [9.535, 7.584, 19.453], [8.344, 0.814, 23.796], [4.238, 9.563, 23.371], [6.901, 0.812, 22.271], [6.45, 9.602, 18.11], [0.227, 9.455, 19.564], [7.258, 6.266, 15.695], [8.249, 4.538, 16.112], [2.761, 2.563, 21.983], [2.765, 6.061, 21.982], [5.181, 2.589, 19.724], [5.534, 0.814, 23.743], [1.65, 0.812, 22.267], [7.662, 0.944, 18.115], [7.884, 5.966, 13.506], [8.013, 9.563, 21.988], [1.652, 7.812, 22.268], [1.526, 7.857, 20.132], [8.344, 7.81, 23.796], [0.285, 7.814, 23.74], [6.9, 4.312, 22.268], [6.339, 2.599, 18.098], [7.874, 4.054, 18.369], [0.098, 2.632, 19.633], [4.172, 4.379, 19.522], [4.363, 6.341, 17.71], [3.52, 2.061, 18.373], [3.5, 0.787, 18.896], [7.735, 0.51, 16.082], [6.545, 0.802, 20.065], [9.701, 0.393, 14.676], [4.421, 5.403, 16.64], [6.029, 10.202, 15.11], [1.013, 0.8, 20.019], [8.494, 3.179, 15.903], [8.671, 1.045, 15.154], [3.556, 8.896, 15.309], [0.225, 9.852, 16.132], [8.431, 2.429, 14.799], [4.035, 9.722, 14.51], [6.544, 6.446, 13.285], [3.584, 10.024, 18.352]]}, "run_times": ["melt and quench of 2 cells with the learned potential PET-MAD, 64 runs (162 atoms): 2,825 to 5,617 s each on 4 vCPUs (AMD EPYC, Intel Xeon).", "r²SCAN relaxation, 127 runs (162 atoms): 125 to 1,172 s each on 16 vCPUs (AMD EPYC, Intel Xeon).", "HSE06 single point, 4 runs (162 atoms): 470 to 717 s each on 16 vCPUs (AMD EPYC, Intel Xeon)."]}